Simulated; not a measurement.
{"formula": "Sr2GdPaO6", "space_group": "Fm-3m", "property": "refractive index and optical absorption", "method": {"name": "r²SCAN by independent particles, moved to HSE06's gap, without excitons, local fields, phonons or spin–orbit coupling", "program": "dft", "known_error": "We have no test on magnets, and in our tests on 54 other crystals with direct gaps over 1.2 eV, it missed the refractive index measured below the gap by 3% on average."}, "notes": ["Spin–orbit coupling, which is left out, narrows the band gap by an estimated 0.28 eV, and may move the onsets by as much.", "The onsets share the error of HSE06's gap. In our three tests on gaps that end in an empty f level, HSE06 without spin–orbit coupling lay 0 to 1.1 eV above the measured optical gap.", "The remaining notes are on the crystal's structure and ground state.", "Few compounds of Pa have been made, so a missing competing phase is likelier than usual.", "The gap in r²SCAN is typically 20 to 30% too narrow, by our tests.", "With spin–orbit coupling a gap in r²SCAN is usually too narrow, so it needn't be nearer the real one than the gap without.", "r²SCAN can choose the wrong magnetic order, or give one to a crystal that really has none."], "caution": "The crystal's structure or ground state is in some doubt; see the notes after the results.", "structure": {"cell": {"a": 8.777}, "sites": [["Sr", "8c", 0.25, 0.25, 0.25], ["Gd", "4a", 0, 0, 0], ["Pa", "4b", 0.5, 0.5, 0.5], ["O", "24e", 0.2548, 0, 0]], "relaxed_in": "r²SCAN", "starting_structure": "a guess, made by putting other elements into a known structure and scaling its cell"}, "values": {"refractive_index_at_long_wavelengths": 1.93, "electronic_permittivity": 3.74, "refractive_index_at_589_nm": 1.97, "abbe_number": 36, "onset_of_direct_absorption_at_1_per_μm_eV": 5.32, "onset_above_band_gap_eV": 0.93, "onset_of_direct_absorption_at_10_per_μm_eV": 6.03, "direct_absorption_at_589_nm_per_μm": 0, "efficiency_of_an_ideal_solar_cell_0.5_μm_thick_by_direct_absorption_percent": 0.0}, "ground_state": {"method": "r²SCAN", "program": "dft", "energy_above_hull_meV_per_atom": 157, "magnetic_order": "antiferromagnetic", "kind_of_order_is_decided_in_this_method": false}, "notes_on_the_results": {"notes": ["Every transition is moved up by 0.95 eV, which makes the least direct gap 4.47 eV, as in HSE06. The band gap in HSE06 is 4.39 eV, and without phonons nothing is absorbed between the two.", "The transition across r²SCAN's least direct gap is weak: its Kane energy 2|p|²/m is 0.03 eV, as a mean over polarisations. The first transition at that point whose mean Kane energy is 1 eV or more lies 1.77 eV higher.", "Direct absorption that is under 1 per μm, but can still matter in a thick piece, begins at the least direct gap of 4.47 eV.", "Up to 11 eV, the mean ε₂, smoothed by 0.1 eV, has a peak of 6.7 at 8.2 eV.", "In a magnet one shift for all transitions is crude, and those within an ion's own shell, which colour many such crystals, are missing. If p, d or f levels of Pa form a band edge, spin–orbit coupling mixes them, which can brighten a weak or forbidden transition, though not one that parity forbids. r²SCAN misplaces the f levels of Gd and Pa, so the transitions from or to them are unreliable.", "The remaining notes are on the crystal's structure and ground state.", "The magnetic order is undecided, since the lowest states are too close to rank with confidence.", "The gap depends on the order: in r²SCAN and on the same k-points, another state, with a net moment of 7.0 μB per formula unit, has a gap that is 0.07 eV narrower."]}, "run_times": {"this_property": ["HSE06 single point with band energies (20 atoms, 3×3×3 k-mesh, bands at 7 k-points, spin-polarised): 5.2 min on 16 vCPUs (Intel Xeon).", "r²SCAN single point with independent-particle optics, 2 runs (20 atoms, 108 k-points, spin-polarised): 27 s (1 k-point for the optics, 106 empty bands) and 6.4 min (137 empty bands, k·p interpolation between the k-points) on 16 vCPUs (Intel Xeon).", "Together these used 3.2 vCPU-hours."]}}